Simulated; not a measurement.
{"material": "amorphous HfSiO₄", "defect": "Ba in place of Hf", "method": "These results are calculated by density functional theory, in the hybrid HSE06 unless a key names another functional. The film is modelled by 6 periodic cells, with no surface, which were chosen from 8 for a low energy, a wide gap and few dangling bonds. First the learned potential PET-MAD-S 1.6 quenched them from the melt at about 70 K/ps, with springs to keep hot anions from pairing. r²SCAN then aged each by keeping whichever of over 100 local disturbances lowered it, and r²SCAN+rVV10 relaxed it to zero stress. Plain r²SCAN then relaxed its atoms once more. Each site is a random Hf atom of a cell. The film only relaxes about the defect, and isn't melted or annealed with it, so an impurity that was there during growth may be bonded otherwise. Our plane-wave PAW DFT code relaxed each charge at fixed volume and spin, first in r²SCAN (500 eV) from distorted starts and from the neighbouring charges' structures, and then in HSE06 (450 eV) from the best of those, at Γ. Spin–orbit coupling and zero-point motion are left out. Charged cells have Kumagai and Oba's correction, and vertical levels that of Gake et al., both in our own code, with the film's dielectric constants from perturbation theory in r²SCAN, at Γ in one to three of its cells.", "known_error": "In our tests, mostly on vacancies, H and main-group guests in oxides and nitrides, a site's thermodynamic level in HSE06 moved by 0.05 eV in VASP at the same structures (root mean square), by 0.2 in a cell four times as large, and by 0.2 with 60% more starts, which moved a mean of six sites by 0.1. Most hardly moved, and a few by 1 eV or more. Those starts moved HSE06's vertical levels by 0.4 eV, and formation energies in both HSE06 and r²SCAN by 0.2, apart from two sites in Si₃N₄. Where we compared them, HSE06's gaps of such cells lay from about 1.5 eV under measured ones (SiO₂ and AlN) to about 1 over (Nb₂O₅), so whether a level near an edge is in a real film's gap isn't settled.", "check_against_measurements": "In HSE06, eleven vertical levels in amorphous oxides were 0.9 eV from measured absorption, photoemission and detrapping energies (root mean square), which misses our bar of 0.6, though an absorption also has the attraction that these leave out. The error in a change was 1.2 eV, against 2.1 for predicting none. HSE06's thermodynamic levels in two silicate glasses failed against redox potentials in melts: under 80% of pairs were in order, and changes were worse than predicting none. A melt compensates each charge and these cells don't, and the errors follow the defect's charge, by about 1 eV for each unit.", "definitions": "A level is the Fermi level at which two relaxed charges are equal in energy, whatever barrier lies between them. A vertical level keeps the atoms of its first charge, and has no attraction between electron and hole. Each method's edges are its own highest filled and lowest empty levels of the same cell with nothing added. They can be tail states, and they and the film's own traps can lie on the miscoordinated atoms that a fast quench leaves. U is the level at which a charge gains an electron less that at which it loses one. It is given only at sites where every carrier is on or beside the defect, and the spin on the Ba changes in both steps with no bond between anions made or broken, so its mean needn't be the difference of the mean levels. A carrier counts as spread if under about half of it lies in a sphere of 15 atoms' volume. So small a cell can't hold a shallow, hydrogen-like state. A state with no unpaired electron is spin-restricted. Each method has its own state of each charge, which is the lowest that it found, except that one with a spread carrier has to be 0.7 eV lower to count, and one with a carrier trapped elsewhere 0.5 eV. Charges that weren't tried can be lower, as the film itself can trap further carriers. A bond is any contact within 0.45 Å of the covalent radii's sum that no third atom bridges at over 80°. Formation energies have the Fermi level at the method's own valence edge, and exchange atoms with bcc Ba and hcp Hf. They leave out what the glass itself gained, where undoing the defect shows a gain. If the Ba held all the change, its formal valence would be the charge plus 4. An atom's spin or share is that in its Voronoi cell.", "charges_tried": ["0", "−1", "−2"], "site": "3 of 6", "place_angstrom": [7.3, 0.22, 5.04], "bonds_of_the_Hf_that_was_there_in_r2scan": "O at 1.90, O at 2.04, O at 2.08, O at 2.16, O at 2.27, O at 2.31 Å", "the_host_cells_atoms_by_number_of_bonds_in_r2scan": {"Hf": {"5": 3, "6": 9, "7": 6}, "O": {"2": 35, "3": 35, "4": 2}, "Si": {"4": 18}}, "structure_before_relaxing_made_from_the_r2scan_host": {"lattice_angstrom": [[11.518, -0.113, 0.34], [-0.113, 11.461, 0.199], [0.34, 0.199, 11.289]], "positions_angstrom": {"Hf1": [7.66, 9.2, 2.18], "Hf2": [6.88, 6.23, 3.73], "Hf3": [9.66, 10.24, 7.6], "Hf4": [7.88, 3.55, 4.8], "Hf5": [10.28, 5.76, 9.98], "Hf6": [1.87, 8.16, 2.47], "Hf7": [10.61, 1.58, 5.61], "Hf8": [9.3, 8.92, 10.45], "Hf9": [7.27, 6.75, 11.38], "Hf10": [2.53, 3.62, 5.85], "Hf11": [1.2, 1.51, 1.29], "Hf12": [2.42, 6.29, 8.42], "Hf13": [11.29, 7.45, 7.28], "Hf14": [5.84, 5.38, 6.86], "Hf15": [1.48, 0.86, 7.5], "Hf16": [9.59, 0.59, 2.69], "Hf17": [4.98, 1.98, 6.75], "O18": [6.54, 9.59, 6.0], "O19": [5.34, 0.03, 6.17], "O20": [5.98, 5.49, 8.83], "O21": [7.21, 1.67, 10.68], "O22": [5.86, 9.75, 2.57], "O23": [10.62, 7.07, 11.47], "O24": [10.53, 7.1, 2.91], "O25": [0.44, 6.56, 8.76], "O26": [6.72, 6.99, 5.91], "O27": [11.37, 9.42, 6.47], "O28": [9.76, 3.47, 5.84], "O29": [6.53, 2.09, 5.36], "O30": [7.47, 4.14, 2.76], "O31": [2.27, 10.68, 8.38], "O32": [4.5, 3.94, 6.6], "O33": [4.78, 9.69, 8.24], "O34": [9.92, 5.5, 7.9], "O35": [4.1, 11.14, 3.84], "O36": [10.92, 6.75, 5.5], "O37": [9.6, 9.0, 1.24], "O38": [0.94, 3.48, 1.36], "O39": [8.79, 10.44, 9.35], "O40": [4.07, 6.64, 6.83], "O41": [8.59, 7.06, 9.86], "O42": [3.47, 5.2, 9.66], "O43": [3.64, 10.18, 10.57], "O44": [4.86, 0.98, 9.79], "O45": [3.94, 9.11, 5.83], "O46": [4.98, 6.28, 3.23], "O47": [0.95, 9.36, 3.75], "O48": [2.9, 8.11, 9.14], "O49": [2.88, 7.24, 4.4], "O50": [5.47, 6.03, 11.29], "O51": [6.28, 4.71, 4.91], "O52": [9.72, 2.86, 8.24], "O53": [4.51, 0.02, 1.01], "O54": [0.67, 8.42, 0.95], "O55": [7.76, 8.18, 4.07], "O56": [0.88, 2.35, 5.79], "O57": [3.36, 9.27, 2.07], "O58": [7.47, 6.99, 1.95], "O59": [11.11, 0.34, 1.5], "O60": [1.78, 7.71, 6.72], "O61": [3.01, 4.6, 4.2], "O62": [3.63, 1.87, 4.95], "O63": [3.06, 2.02, 7.4], "O64": [8.87, 5.54, 4.36], "O65": [5.37, 3.51, 10.48], "O66": [1.83, 4.95, 7.04], "O67": [8.08, 4.77, 0.2], "O68": [8.18, 10.69, 3.71], "O69": [2.5, 6.3, 2.16], "O70": [0.56, 1.94, 8.87], "O71": [9.82, 1.42, 10.4], "O72": [8.67, 0.18, 6.36], "O73": [10.49, 8.63, 8.75], "O74": [10.81, 3.91, 10.33], "O75": [2.63, 1.03, 11.13], "O76": [8.84, 8.62, 6.59], "O77": [10.95, 2.26, 3.45], "O78": [10.83, 11.32, 4.65], "O79": [7.52, 8.84, 11.43], "O80": [8.19, 11.25, 1.25], "O81": [11.07, 0.33, 7.19], "O82": [8.67, 1.66, 4.22], "O83": [1.79, 11.28, 5.4], "O84": [9.98, 4.26, 1.9], "O85": [8.54, 2.22, 1.32], "O86": [6.26, 2.34, 8.23], "O87": [11.47, 4.84, 3.86], "O88": [7.74, 4.32, 6.9], "O89": [2.12, 1.01, 2.9], "Si90": [3.19, 7.68, 5.93], "Si91": [7.57, 8.34, 5.68], "Si92": [10.4, 6.05, 4.17], "Si93": [11.27, 3.71, 2.73], "Si94": [9.3, 4.13, 7.3], "Si95": [10.69, 7.78, 1.45], "Si96": [8.47, 3.89, 1.51], "Si97": [5.95, 2.17, 9.79], "Si98": [3.33, 9.64, 9.08], "Si99": [4.42, 10.41, 2.42], "Si100": [5.05, 9.92, 6.68], "Si101": [5.02, 5.05, 10.07], "Si102": [3.41, 5.94, 3.43], "Si103": [0.46, 10.37, 4.87], "Si104": [4.0, 0.22, 10.91], "Si105": [8.57, 1.3, 11.39], "Si106": [2.99, 0.63, 4.18], "Si107": [10.66, 2.5, 9.55], "Ba108": [7.3, 0.22, 5.04]}}, "gap_in_hse06_ev": 6.04, "gap_in_r2scan_ev": 4.88, "levels": [{"charges": "0/−1", "above_valence_edge_in_hse06_ev": 1.97, "below_conduction_edge_in_hse06_ev": 4.06, "above_valence_edge_in_r2scan_ev": 0.97, "notes_on_hse06": ["Here the spin changes on the atoms beside the Ba, and hardly on the Ba itself."]}, {"charges": "−1/−2", "above_valence_edge_in_hse06_ev": 1.5, "below_conduction_edge_in_hse06_ev": 4.54, "above_valence_edge_in_r2scan_ev": 0.78, "notes_on_hse06": ["Here the spin changes on the atoms beside the Ba, and hardly on the Ba itself."]}, {"charges": "0/−2", "above_valence_edge_in_hse06_ev": 1.74, "below_conduction_edge_in_hse06_ev": 4.3, "above_valence_edge_in_r2scan_ev": 0.87}], "vertical_levels": [{"from_charge": "−1", "to_charge": "−2", "above_valence_edge_in_hse06_ev": 3.42, "below_conduction_edge_in_hse06_ev": 2.62}], "states_in_hse06": [{"charge": "0", "unpaired_electrons": 0, "carriers": "on or beside the defect", "lowest_of_the_charges_tried_at_fermi_levels": "below 1.74 eV", "formation_energy_in_r2scan_ev": 4.51, "bonds_of_the_added_Ba": "O at 2.49, O at 2.60, O at 2.64, O at 2.69, O at 2.76, O at 2.79, O at 2.82, O at 3.09 Å", "new_bonds_between_anions": ["O72–O82 at 1.45 Å"], "other_minima": [{"uncorrected_energy_over_this_in_hse06_ev": 0.13, "unpaired_electrons": 0}], "unpaired_electrons_tried_in_either_method": [0, 2], "starts": {"HSE06": 3, "r²SCAN": 24}, "largest_force_ev_per_angstrom": 0.04, "relaxed_positions_of_atoms_that_moved_over_0.15_angstrom": {"Hf1": [7.61, 9.18, 1.82], "Hf2": [6.76, 6.47, 3.82], "Hf3": [9.67, 10.25, 7.3], "Hf5": [10.44, 5.74, 10.03], "Hf7": [10.7, 1.78, 5.76], "Hf8": [8.84, 9.06, 10.15], "Hf9": [7.3, 6.46, 11.46], "Hf10": [2.67, 3.62, 5.94], "Hf11": [1.47, 1.65, 1.19], "Hf16": [10.07, 0.47, 2.84], "Hf17": [5.11, 1.96, 6.85], "O18": [6.39, 9.58, 6.42], "O19": [4.96, 0.02, 6.39], "O22": [5.92, 10.19, 2.18], "O23": [10.98, 6.46, 11.76], "O24": [10.29, 7.32, 2.91], "O26": [6.85, 7.04, 5.97], "O28": [9.77, 3.68, 5.67], "O29": [6.54, 2.22, 5.5], "O30": [7.58, 3.15, 2.9], "O33": [4.61, 9.61, 8.45], "O36": [10.71, 6.73, 5.46], "O37": [9.49, 8.6, 0.74], "O39": [8.4, 10.38, 8.76], "O41": [8.75, 6.88, 10.06], "O43": [3.35, 10.28, 10.63], "O44": [4.98, 0.85, 9.74], "O47": [1.12, 9.42, 3.72], "O48": [2.71, 8.09, 9.26], "O50": [5.45, 5.89, 11.36], "O52": [9.97, 2.84, 7.88], "O53": [4.07, 0.19, 1.0], "O55": [7.11, 8.54, 4.03], "O56": [1.03, 2.37, 5.87], "O57": [3.51, 9.15, 1.96], "O59": [11.41, 0.41, 1.48], "O64": [8.67, 5.6, 4.09], "O65": [5.26, 3.41, 10.47], "O67": [7.75, 4.36, 0.49], "O68": [8.65, 10.52, 2.92], "O71": [9.69, 1.3, 9.99], "O72": [8.84, 0.65, 5.92], "O73": [10.21, 8.62, 8.51], "O74": [10.57, 3.8, 10.2], "O75": [2.63, 1.36, 10.77], "O76": [8.83, 8.99, 6.0], "O77": [10.93, 2.34, 3.6], "O78": [11.0, 11.33, 4.73], "O79": [7.23, 8.56, 11.21], "O80": [8.1, 10.64, 0.26], "O82": [8.91, 1.31, 4.64], "O84": [9.87, 3.87, 1.8], "O85": [8.71, 1.64, 1.21], "O86": [6.4, 2.34, 8.31], "O87": [11.29, 5.0, 3.62], "O89": [2.16, 1.16, 2.93], "Si91": [7.35, 8.55, 5.66], "Si92": [10.22, 6.15, 4.05], "Si94": [9.39, 4.23, 7.18], "Si95": [10.65, 7.61, 1.33], "Si96": [8.39, 3.31, 1.52], "Si98": [3.12, 9.62, 9.17], "Si99": [4.34, 10.47, 2.24], "Si100": [4.88, 9.94, 6.92], "Si103": [0.63, 10.36, 4.89], "Si104": [3.85, 0.34, 10.76], "Si105": [8.6, 0.97, 11.12], "Si107": [10.64, 2.44, 9.36], "Ba108": [6.65, 0.09, 4.21]}}, {"charge": "−1", "unpaired_electrons": 1, "carriers": "on or beside the defect", "formation_energy_in_r2scan_ev": 5.47, "correction_included_in_hse06_ev": 0.19, "bonds_of_the_added_Ba": "O at 2.46, O at 2.68, O at 2.71, O at 2.73, O at 2.73, O at 2.76, O at 2.77, O at 2.85, O at 3.08 Å", "atoms_with_most_spin": [{"atom": "O72", "spin": 0.79, "from_the_added_atom_angstrom": 2.9, "bonds": "Hf at 2.16, Hf at 2.21, Ba at 2.85 Å"}, {"atom": "O82", "spin": 0.15, "from_the_added_atom_angstrom": 2.7, "bonds": "Hf at 2.04, Hf at 2.20, Hf at 2.27, Ba at 2.68 Å"}], "other_minima": [{"uncorrected_energy_over_this_in_hse06_ev": 0.4, "unpaired_electrons": 1}], "unpaired_electrons_tried_in_either_method": [1], "starts": {"HSE06": 4, "r²SCAN": 14}, "largest_force_ev_per_angstrom": 0.035, "relaxed_positions_of_atoms_that_moved_over_0.15_angstrom": {"Hf1": [7.67, 9.14, 1.89], "Hf2": [6.78, 6.39, 3.82], "Hf3": [9.66, 10.27, 7.34], "Hf5": [10.39, 5.69, 10.1], "Hf7": [10.64, 1.73, 5.66], "Hf8": [8.88, 9.09, 10.2], "Hf9": [7.34, 6.5, 11.46], "Hf11": [1.37, 1.75, 1.25], "Hf16": [9.98, 0.58, 2.81], "O18": [6.34, 9.48, 6.45], "O19": [4.97, 0.0, 6.38], "O22": [5.99, 10.12, 2.31], "O23": [10.94, 6.42, 11.84], "O24": [10.3, 7.34, 2.96], "O26": [6.85, 6.98, 5.99], "O28": [9.8, 3.64, 5.72], "O30": [7.39, 3.58, 2.75], "O31": [2.11, 10.63, 8.38], "O33": [4.58, 9.63, 8.48], "O36": [10.72, 6.75, 5.53], "O37": [9.52, 8.61, 0.78], "O38": [0.97, 3.67, 1.38], "O39": [8.4, 10.4, 8.83], "O41": [8.76, 6.94, 10.05], "O43": [3.3, 10.31, 10.67], "O44": [4.91, 0.86, 9.71], "O45": [3.8, 9.13, 5.99], "O48": [2.69, 8.11, 9.31], "O50": [5.52, 5.84, 11.38], "O52": [9.92, 2.85, 8.0], "O53": [4.31, 0.14, 0.97], "O55": [7.16, 8.46, 4.06], "O57": [3.54, 9.18, 2.01], "O59": [11.27, 0.62, 1.37], "O64": [8.72, 5.6, 4.17], "O65": [5.28, 3.39, 10.44], "O67": [8.02, 4.45, 0.31], "O68": [8.72, 10.49, 2.96], "O71": [9.74, 1.3, 10.1], "O72": [8.88, 0.62, 6.22], "O73": [10.24, 8.66, 8.58], "O74": [10.73, 3.77, 10.28], "O75": [2.69, 1.39, 10.96], "O76": [8.79, 8.97, 6.08], "O77": [11.31, 2.33, 3.63], "O79": [7.25, 8.58, 11.27], "O80": [8.09, 10.67, 0.33], "O82": [8.92, 1.67, 4.18], "O84": [9.88, 3.74, 1.98], "O85": [8.54, 1.71, 1.23], "O87": [11.33, 5.05, 3.68], "Si91": [7.34, 8.48, 5.7], "Si92": [10.24, 6.18, 4.11], "Si95": [10.66, 7.59, 1.38], "Si96": [8.39, 3.41, 1.51], "Si98": [3.1, 9.64, 9.21], "Si100": [4.85, 9.92, 6.94], "Si104": [3.88, 0.34, 10.83], "Si105": [8.57, 0.99, 11.14], "Si107": [10.67, 2.43, 9.42], "Ba108": [6.83, 0.0, 4.34]}}, {"charge": "−2", "unpaired_electrons": 0, "lowest_of_the_charges_tried_at_fermi_levels": "above 1.74 eV", "formation_energy_in_r2scan_ev": 6.25, "correction_included_in_hse06_ev": 0.64, "bonds_of_the_added_Ba": "O at 2.46, O at 2.62, O at 2.68, O at 2.71, O at 2.75, O at 2.75, O at 2.79, O at 2.84, O at 3.09 Å", "unpaired_electrons_tried_in_either_method": [0], "starts": {"HSE06": 2, "r²SCAN": 9}, "largest_force_ev_per_angstrom": 0.02, "relaxed_positions_of_atoms_that_moved_over_0.15_angstrom": {"Hf1": [7.75, 9.17, 1.96], "Hf2": [6.8, 6.41, 3.87], "Hf3": [9.57, 10.35, 7.41], "Hf8": [8.92, 9.12, 10.25], "Hf9": [7.34, 6.56, 11.5], "Hf11": [1.37, 1.78, 1.3], "Hf16": [10.01, 0.67, 2.78], "O18": [6.43, 9.49, 6.5], "O19": [5.02, -0.01, 6.41], "O22": [6.03, 10.03, 2.44], "O23": [10.95, 6.46, 11.81], "O24": [10.35, 7.32, 2.97], "O28": [9.79, 3.61, 5.74], "O30": [7.41, 3.71, 2.71], "O33": [4.63, 9.61, 8.51], "O37": [9.56, 8.64, 0.84], "O38": [1.02, 3.72, 1.33], "O39": [8.34, 10.41, 8.94], "O41": [8.73, 6.98, 10.06], "O43": [3.36, 10.3, 10.7], "O45": [3.88, 9.1, 6.02], "O48": [2.7, 8.11, 9.32], "O50": [5.53, 5.88, 11.37], "O52": [9.9, 2.83, 8.01], "O55": [7.39, 8.45, 4.2], "O57": [3.55, 9.18, 2.07], "O59": [11.29, 0.66, 1.31], "O64": [8.75, 5.62, 4.23], "O67": [8.07, 4.52, 0.27], "O68": [8.78, 10.54, 2.99], "O71": [9.78, 1.29, 10.1], "O72": [8.93, 0.35, 6.14], "O73": [10.34, 8.74, 8.75], "O74": [10.73, 3.79, 10.26], "O75": [2.76, 1.37, 11.07], "O77": [11.39, 2.32, 3.52], "O78": [11.0, 11.4, 4.65], "O79": [7.29, 8.62, 11.35], "O80": [8.11, 10.72, 0.4], "O82": [8.96, 1.82, 4.05], "O84": [9.92, 3.81, 1.95], "O85": [8.55, 1.79, 1.2], "O87": [11.36, 5.03, 3.7], "O89": [2.26, 0.97, 2.82], "Si91": [7.43, 8.4, 5.84], "Si92": [10.29, 6.17, 4.14], "Si95": [10.7, 7.59, 1.39], "Si96": [8.42, 3.49, 1.48], "Si98": [3.14, 9.64, 9.23], "Si100": [4.92, 9.91, 6.97], "Si105": [8.58, 1.03, 11.13], "Ba108": [6.98, 0.0, 4.43]}}]}